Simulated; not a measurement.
{"material": "amorphous SiO₂/largely crystalline HfO₂ with an oxide layer of 75% Al and 25% Ac", "family": "dipole layers between amorphous silica and largely crystalline hafnia", "design": {"dopant": "Ac", "codopant": "Al", "share": 75}, "added_cations_1e14_per_cm2": {"Ac": 1.81, "Al": 5.44}, "method": "Learned potentials made this structure. NEP89 quenched the two films, and PET-MAD relaxed them, and then, with every mass set to 25 u, melted the middle of the stack at 5000 K, held it at 3200 K for 4.5 ps, cooled it to 1400 K in 9 ps and then to 100 K, and relaxed it. r²SCAN at 500 eV (PAW, Γ point, dipole correction) then relaxed it for up to 12 steps, towards 0.12 eV/Å. Atoms tagged 0 stayed where the potentials put them, and those tagged 2 moved as one body. The undoped stacks' and crystalline oxides' values were calculated beforehand in the DFT code, with the same PAW files. A threshold shift is the vacuum step of a blank, which is the same stack with a layer of HfO₂, less this stack's.", "check_against_measurements": "This method missed its check: for six elements, differences between mean shifts were 0.32 V off, where 0.25 was allowed and predicting no change gives 0.44. That supports a large change's direction, and not its size. The other quantities are unchecked. No measured shift was compared for Ac. Measured with Al alone, in other stacks: +40 mV for each 10¹⁴/cm² (Suarez-Segovia et al., IEEE Electron Device Letters), and +0.12 V for 0.56 nm of its oxide (Zheng et al., IEEE Transactions on Electron Devices, 2022).", "limits": "There is no silicon channel, gate metal or fixed charge, and the layer was put at the interface by hand. The potentials have no explicit long-range electrostatics. PET-MAD's energies favour large dipoles more than r²SCAN's do, so it probably exaggerates differences between layers. The slab's free faces can set its gap. The melt's height is fixed by an assumed volume for each oxide, which the added thickness mostly repeats.", "note": "This is one small glass. Its step scatters from glass to glass by 0.6 to 1.2 V, depending on the layer, so only the mean of many is a prediction. A state's shares are as the DFT code divides it among the atoms, and another division would give other shares.", "zero_of_the_shifts": "The blank only adds HfO₂ to HfO₂, which should shift nothing, yet its vacuum step lies 0.26 ± 0.05 V from that of the stack with no layer, for an unknown cause. So the zero of these shifts is unsure by about that much, and those from the blank were mostly more negative than the measured ones. This layer's mean shift is negative from the blank and positive from the stack with no layer, so the calculation doesn't show which way it moves a threshold.", "threshold_shift_of_all_cells_V": {"mean": -0.082, "standard_error": 0.082, "cells": 128, "mean_from_the_stack_with_no_layer": 0.183}, "r2SCAN": {"vacuum_step_hafnia_less_silica_eV": -1.629, "slab_gap_eV": 4.307, "highest_filled_state_shares": {"O": 0.95, "Si": 0.0, "Hf": 0.04, "Ac": 0.0, "Al": 0.0}, "lowest_empty_state_shares": {"O": 0.51, "Si": 0.01, "Hf": 0.41, "Ac": 0.03, "Al": 0.04}, "threshold_shift_V": 0.881, "largest_force_left_eV_per_angstrom": 0.104, "dopants": {"Ac": {"effective_coordination_number": 5.65, "oxygen_bond_angstrom": 2.512, "share_of_its_oxygens_on_Si": 0.27, "share_of_its_oxygens_on_Hf": 0.82}, "Al": {"effective_coordination_number": 4.06, "oxygen_bond_angstrom": 1.784, "share_of_its_oxygens_on_Si": 0.33, "share_of_its_oxygens_on_Hf": 0.75}}, "Si_O_Si_bridges": 41, "oxygens_on_one_Si": 14, "O_O_bonds": 0}, "structure_from_the_learned_potentials": {"cell_angstrom": [10.5, 10.5, 29.0], "elements": "O Si Si O Si Si O O O O O O O O Si Si O Si O O Si O Si O O O O O O O O O Si Si Si Si O Si O O O O O O O O O Si Si Si O O Si O Si Si Si O O Si O Si O O O O O O O O Si O O O O Hf O Hf Hf O O Hf O O Hf O O O O O O O O O Hf O O O O Hf Hf O Hf Hf Hf O O Hf O Hf O O Hf Hf Hf O Hf O Hf Hf O Hf O O O O O O O O O O O O Hf O O Hf O O Hf Hf O O O Ac O Al O O Al O O Al O O O O Al Al O Al O Ac", "tags": "00111101010010011110101010000111100000111001111110000100010111100000100121211221211121122222111212121221122221222221121211111112212111122221121211111111111111111111", "positions_angstrom": [[3.792, 8.636, 7.88], [7.759, 6.128, 6.147], [9.431, 2.859, 9.622], [4.938, 8.34, 10.187], [10.461, 8.722, 9.215], [1.375, 8.22, 12.062], [2.529, 9.743, 5.951], [4.055, 5.084, 10.045], [0.84, 8.974, 7.754], [9.716, 7.252, 9.334], [9.82, 1.981, 8.283], [0.315, 0.647, 6.263], [0.81, 8.787, 10.626], [5.934, 2.507, 5.857], [5.158, 8.145, 8.621], [8.304, 0.053, 10.443], [6.445, 1.78, 13.202], [3.173, 1.162, 9.304], [10.434, 1.838, 13.221], [5.305, 6.587, 8.239], [9.87, 3.123, 12.358], [7.894, 6.068, 7.758], [5.355, 5.314, 13.489], [7.062, 10.428, 5.811], [6.108, 2.483, 10.546], [6.581, 5.103, 5.699], [7.075, 1.338, 8.009], [5.059, 8.904, 5.574], [7.426, 7.683, 5.738], [2.98, 8.433, 12.011], [5.054, 6.834, 13.08], [6.693, 0.015, 10.091], [6.662, 2.918, 12.037], [0.003, 4.905, 6.286], [1.467, 10.311, 7.036], [2.9, 5.617, 6.08], [6.392, 8.9, 7.879], [5.436, 4.038, 6.164], [4.304, 4.85, 14.662], [6.735, 5.346, 14.374], [7.91, 1.265, 15.568], [0.161, 3.307, 6.133], [8.515, 2.015, 5.96], [5.582, 4.156, 12.347], [0.578, 0.433, 15.476], [3.293, 10.431, 10.352], [2.829, 2.46, 10.178], [6.437, 1.563, 14.809], [6.109, 1.336, 9.316], [7.073, 1.446, 6.39], [10.377, 5.223, 7.885], [4.625, 1.343, 8.588], [3.629, 8.592, 6.244], [8.785, 4.407, 9.533], [6.535, 8.962, 6.24], [9.963, 1.967, 6.663], [4.356, 5.309, 8.504], [1.71, 5.689, 14.572], [9.2, 5.596, 5.565], [1.312, 5.303, 13.005], [8.552, 1.676, 10.342], [4.079, 9.298, 11.171], [9.262, 9.812, 9.334], [1.372, 5.433, 5.612], [4.016, 4.548, 5.493], [2.956, 5.472, 7.706], [5.168, 4.098, 7.78], [2.117, 0.875, 8.11], [0.011, 3.084, 10.847], [3.246, 7.139, 5.672], [9.157, 5.873, 8.738], [8.59, 10.024, 11.921], [4.206, 7.439, 23.507], [6.286, 3.796, 17.885], [0.708, 10.253, 23.462], [6.072, 10.33, 19.34], [4.184, 9.809, 19.759], [0.708, 3.633, 21.972], [4.208, 8.885, 21.985], [7.399, 6.316, 16.519], [5.96, 5.048, 21.49], [2.601, 4.538, 18.903], [5.899, 9.038, 17.717], [7.799, 6.244, 19.424], [4.207, 3.632, 21.974], [10.188, 6.35, 18.114], [3.02, 10.313, 17.184], [5.96, 10.298, 21.5], [0.707, 4.998, 23.447], [7.705, 10.252, 23.461], [7.71, 4.999, 23.447], [2.458, 5.047, 21.491], [7.709, 3.741, 19.933], [10.43, 4.457, 13.095], [2.51, 0.369, 19.175], [7.705, 2.195, 23.503], [9.005, 3.471, 17.663], [7.705, 7.439, 23.506], [9.501, 6.819, 14.822], [5.957, 6.294, 23.077], [5.621, 4.928, 16.401], [4.206, 2.193, 23.505], [0.708, 8.886, 21.987], [9.341, 4.796, 19.278], [0.361, 6.31, 16.131], [2.458, 2.518, 21.69], [9.458, 7.772, 21.695], [7.707, 8.886, 21.986], [9.456, 10.298, 21.505], [7.328, 7.614, 18.041], [5.957, 7.772, 21.694], [2.457, 10.299, 21.503], [9.457, 6.293, 23.077], [9.456, 1.051, 23.086], [2.457, 6.294, 23.077], [0.639, 8.727, 19.728], [9.42, 9.913, 19.23], [0.707, 2.195, 23.502], [7.355, 2.195, 17.416], [5.957, 1.047, 23.084], [2.373, 6.452, 18.934], [2.137, 9.523, 15.386], [1.993, 2.873, 15.066], [5.589, 1.012, 17.757], [0.674, 3.981, 19.662], [8.921, 8.842, 17.643], [7.985, 0.897, 18.846], [9.456, 2.52, 21.692], [4.211, 10.251, 23.459], [3.73, 4.481, 17.042], [4.208, 4.998, 23.447], [5.506, 6.264, 18.07], [1.307, 4.655, 16.86], [1.257, 7.972, 16.744], [5.294, 8.676, 13.87], [9.458, 5.047, 21.49], [5.956, 2.519, 21.691], [7.706, 3.634, 21.973], [2.458, 7.773, 21.695], [4.289, 4.074, 19.872], [6.082, 4.989, 19.48], [2.457, 1.049, 23.085], [7.568, 8.98, 19.854], [0.707, 7.439, 23.506], [2.481, 4.392, 12.378], [9.165, 9.885, 14.114], [8.227, 3.336, 12.307], [7.788, 6.68, 14.862], [5.593, 0.189, 15.108], [1.067, 6.626, 12.12], [1.056, 7.48, 18.574], [2.594, 2.218, 18.686], [0.861, 8.842, 13.501], [2.701, 4.406, 15.549], [5.095, 9.8, 12.314], [4.063, 8.746, 15.455], [6.065, 2.885, 15.663], [0.496, 0.577, 18.792], [1.425, 1.51, 14.177], [3.244, 3.91, 10.936], [2.68, 0.32, 14.037], [4.826, 10.115, 16.686], [7.183, 8.274, 14.385], [0.586, 2.325, 17.145]]}, "structure_after_r2SCAN": {"cell_angstrom": [10.5, 10.5, 29.0], "elements": "O Si Si O Si Si O O O O O O O O Si Si O Si O O Si O Si O O O O O O O O O Si Si Si Si O Si O O O O O O O O O Si Si Si O O Si O Si Si Si O O Si O Si O O O O O O O O Si O O O O Hf O Hf Hf O O Hf O O Hf O O O O O O O O O Hf O O O O Hf Hf O Hf Hf Hf O O Hf O Hf O O Hf Hf Hf O Hf O Hf Hf O Hf O O O O O O O O O O O O Hf O O Hf O O Hf Hf O O O Ac O Al O O Al O O Al O O O O Al Al O Al O Ac", "tags": "00111101010010011110101010000111100000111001111110000100010111100000100121211221211121122222111212121221122221222221121211111112212111122221121211111111111111111111", "positions_angstrom": [[3.792, 8.636, 7.88], [7.759, 6.128, 6.147], [9.385, 2.856, 9.594], [4.911, 8.331, 10.18], [10.431, 8.733, 9.179], [1.318, 8.191, 11.974], [2.529, 9.743, 5.951], [4.076, 5.101, 10.041], [0.84, 8.974, 7.754], [9.701, 7.258, 9.327], [9.82, 1.981, 8.283], [0.315, 0.647, 6.263], [0.779, 8.837, 10.577], [5.934, 2.507, 5.857], [5.158, 8.145, 8.621], [8.278, 0.031, 10.396], [6.365, 1.738, 13.06], [3.169, 1.191, 9.298], [10.212, 1.857, 13.123], [5.305, 6.587, 8.239], [9.728, 3.157, 12.273], [7.894, 6.068, 7.758], [5.09, 5.257, 13.305], [7.062, 10.428, 5.811], [6.079, 2.504, 10.444], [6.581, 5.103, 5.699], [7.075, 1.338, 8.009], [5.059, 8.904, 5.574], [7.426, 7.683, 5.738], [2.928, 8.449, 11.982], [4.815, 6.768, 12.882], [6.663, 0.004, 10.064], [6.557, 2.902, 11.942], [0.003, 4.905, 6.286], [1.467, 10.311, 7.036], [2.9, 5.617, 6.08], [6.392, 8.9, 7.879], [5.436, 4.038, 6.164], [4.067, 4.799, 14.484], [6.507, 5.256, 14.111], [7.682, 1.199, 15.465], [0.161, 3.307, 6.133], [8.515, 2.015, 5.96], [5.256, 4.013, 12.197], [0.384, 0.376, 15.259], [3.227, 10.41, 10.282], [2.914, 2.475, 10.215], [6.246, 1.504, 14.66], [6.095, 1.318, 9.284], [7.073, 1.446, 6.39], [10.377, 5.223, 7.885], [4.625, 1.343, 8.588], [3.629, 8.592, 6.244], [8.739, 4.402, 9.495], [6.535, 8.962, 6.24], [9.963, 1.967, 6.663], [4.356, 5.309, 8.504], [1.56, 5.708, 14.413], [9.2, 5.596, 5.565], [1.23, 5.291, 12.837], [8.523, 1.662, 10.334], [4.018, 9.31, 11.108], [9.226, 9.818, 9.257], [1.372, 5.433, 5.612], [4.016, 4.548, 5.493], [2.956, 5.472, 7.706], [5.168, 4.098, 7.78], [2.117, 0.875, 8.11], [-0.047, 3.106, 10.804], [3.246, 7.139, 5.672], [9.157, 5.873, 8.738], [8.56, 9.931, 11.84], [3.89, 7.387, 23.23], [5.941, 3.759, 17.667], [0.392, 10.202, 23.185], [5.782, 10.264, 19.084], [3.887, 9.736, 19.503], [0.392, 3.582, 21.695], [3.892, 8.833, 21.708], [7.189, 6.198, 16.285], [5.644, 4.997, 21.214], [2.287, 4.489, 18.668], [5.642, 9.011, 17.452], [7.506, 6.202, 19.159], [3.891, 3.581, 21.697], [9.896, 6.31, 17.85], [2.773, 10.304, 16.958], [5.644, 10.246, 21.224], [0.391, 4.947, 23.17], [7.389, 10.201, 23.185], [7.394, 4.948, 23.17], [2.142, 4.995, 21.214], [7.388, 3.692, 19.656], [10.317, 4.495, 12.981], [2.24, 0.355, 18.9], [7.389, 2.143, 23.226], [8.694, 3.458, 17.408], [7.389, 7.388, 23.229], [9.255, 6.808, 14.579], [5.64, 6.243, 22.8], [5.363, 4.896, 16.178], [3.889, 2.141, 23.228], [0.392, 8.835, 21.71], [9.037, 4.76, 19.008], [0.118, 6.272, 15.884], [2.142, 2.467, 21.413], [9.142, 7.72, 21.419], [7.391, 8.834, 21.709], [9.14, 10.247, 21.229], [7.058, 7.566, 17.765], [5.64, 7.72, 21.417], [2.141, 10.248, 21.226], [9.141, 6.242, 22.8], [9.14, 1.0, 22.809], [2.141, 6.243, 22.8], [0.285, 8.636, 19.487], [9.128, 9.861, 18.953], [0.391, 2.143, 23.225], [7.063, 2.182, 17.262], [5.641, 0.996, 22.807], [2.071, 6.406, 18.691], [1.918, 9.471, 15.144], [1.793, 2.83, 14.874], [5.278, 0.99, 17.568], [0.346, 3.925, 19.417], [8.632, 8.832, 17.334], [7.691, 0.842, 18.649], [9.14, 2.468, 21.415], [3.895, 10.199, 23.182], [3.475, 4.498, 16.846], [3.892, 4.947, 23.171], [5.243, 6.28, 17.799], [1.033, 4.6, 16.644], [0.979, 7.937, 16.511], [5.052, 8.6, 13.714], [9.142, 4.995, 21.213], [5.639, 2.468, 21.414], [7.39, 3.582, 21.696], [2.142, 7.721, 21.418], [3.989, 4.038, 19.615], [5.77, 4.98, 19.218], [2.141, 0.998, 22.808], [7.284, 8.899, 19.577], [0.391, 7.388, 23.229], [2.428, 4.391, 12.282], [8.942, 9.728, 14.086], [8.078, 3.438, 12.205], [7.553, 6.578, 14.633], [5.366, 0.152, 14.926], [1.014, 6.601, 11.925], [0.766, 7.434, 18.318], [2.276, 2.21, 18.424], [0.762, 8.714, 13.429], [2.456, 4.367, 15.379], [5.026, 9.84, 12.238], [3.822, 8.693, 15.279], [5.842, 2.842, 15.464], [0.235, 0.487, 18.524], [1.236, 1.47, 13.978], [3.478, 3.864, 11.027], [2.496, 0.291, 13.82], [4.551, 10.097, 16.469], [6.906, 8.173, 14.258], [0.26, 2.277, 16.888]]}, "run_times": ["melt and quench of 2 cells with the learned potential PET-MAD, 64 runs (164 atoms): 2,962 to 7,570 s each on 4 vCPUs (AMD EPYC).", "r²SCAN relaxation, 128 runs (164 atoms): 256 to 1,338 s each on 16 vCPUs (AMD EPYC, Intel Xeon).", "HSE06 single point, 4 runs (164 atoms): 573 to 1,251 s each on 16 vCPUs (AMD EPYC, Intel Xeon)."]}